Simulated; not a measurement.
{"formula": "Ta4RuC2", "space_group": "Cmcm", "property": "Mössbauer parameters", "of": {"nucleus": "99Ru"}, "method": {"name": "r²SCAN", "program": "dft", "known_error": "In our tests its isomer shifts missed 11 measured ones by 0.06 mm/s on average, of a range of 1.9."}, "notes": ["The parameters are for atoms at rest. Velocities are for the γ ray of 89.4 keV. The coupling is eQVzz, for the excited level's tabulated quadrupole moment Q of +231 mb (Stone, IAEA, INDC(NDS)-0833, 2021).", "The isomer shift is against Ru metal, from the density at the nucleus by a straight line that is fitted to the measured shifts of 11 sites. Four of those are complex ions, which we calculated in salts of our own choice. We haven't compared this nucleus's calculated couplings with measured ones.", "Spin–orbit coupling is left out, which can move the gradients at and beside Ta. In our tests it moved some heavy elements' by next to nothing, and Bi's in Bi₂Se₃ by over half.", "Where the asymmetry is near 1, the signs and Vzz's axis say little."], "structure": {"cell": {"a": 3.142, "b": 10.841, "c": 11.327}, "sites": [["Ta", "4a", 0, 0, 0], ["Ta", "4c", 0, 0.4177, 0.25], ["Ta", "8f", 0, 0.267, 0.6078], ["Ru", "4c", 0, 0.1045, 0.25], ["C", "8f", 0, 0.3655, 0.0604]], "relaxed_in": "r²SCAN", "starting_structure": "a calculated one from the Alexandria database"}, "values": {"sites": {"Ru": {"isomer_shift_mm_per_s": 0.18, "quadrupole_coupling_mm_per_s": 0.66, "Vzz_1e21_V_per_m2": 8.57, "asymmetry": 0.84, "Vzz_axis": "along a"}}}, "ground_state": {"method": "r²SCAN", "program": "dft", "energy_above_hull_meV_per_atom": 70, "magnetic_order": "none"}, "notes_on_the_results": {"notes": ["By Löwdin's projections, Ru's d orbitals hold 7.32 electrons, and dxy + dx²−y² − (dxz + dyz)/2 − dz² is +0.08, with z along the axis of Vzz. These counts move charge from anions to cations, so they compare only between sites with like neighbours, and to about 0.03 electron. A positive imbalance makes Vzz more positive, but uneven p orbitals, which aren't counted, often outweigh it."]}, "run_times": {"this_property": ["r²SCAN single point with electric field gradients, 2 runs (14 atoms): 13 s (576 k-points) and 17 s (960 k-points) on 16 vCPUs (AMD EPYC).", "r²SCAN single point (14 atoms, 576 k-points): 16 s on 16 vCPUs (AMD EPYC).", "Together these used 12 vCPU-minutes."]}}